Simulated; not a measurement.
{"property": "hyperfine couplings of a paramagnetic defect, as ESR and ENDOR would see them", "host": "bixbyite Y₂O₃", "formula": "Y2O3", "defect": "Ca on a site of Y next to Zr on a site of Y", "symbol": "Ca_Y–Zr_Y", "charge": -1, "spin_S": "1/2", "lies_on": "site 1 of Y's 2 kinds (6 O at a mean 2.28 Å in the crystal) and site 2 of Y's 2 kinds (6 O at a mean 2.28 Å in the crystal)", "method": "Every coupling is calculated by DFT, and not measured, in the plane-wave PAW program VASP 6.6.1 (a patched build), with the tensors as in Szász, Hornos, Marsman and Gali (Phys. Rev. B 88, 075202). Each is under its method's name: the screened hybrid HSE06; DD-PBE0, an unscreened hybrid with a share of 1/ε∞ = 0.267 of exact exchange (with ε∞ from r²SCAN in our DFT code); the meta-GGA r²SCAN; or the GGA PBEsol. With less exact exchange a trapped carrier tends to spread further. The cell has 160 sites, on r²SCAN's lattice from our DFT code, with the Γ point alone, a cutoff of 400 eV and the PAW files Ca_sv_GW, O, Y_sv and Zr_sv_GW. The starting structure and the spin came from an earlier search over sites, shapes and spins, in r²SCAN and HSE06 in our DFT code. HSE06 relaxed it at that spin, aiming at forces under 0.05 eV/Å. Each method was then made self-consistent at that one structure and spin, from HSE06's orbitals. The contact term includes VASP's perturbative term for the core's polarisation at O, which VASP finds with a GGA's potential in every method. It leaves out the frozen core's polarisation at Ca, Y and Zr. The calculation is scalar-relativistic, with no spin–orbit coupling, and so has no g shift and no orbital term. It has no vibrations either. Nuclear spins, moments and abundances are from EasySpin's table, after Stone (IAEA INDC(NDS)-0658 and 0650).", "lab_check": "Couplings of a host's own d metal, or of a guest like it, with spin in its d shell are hardly checked, and may be as poor as those of other transition metals. For transition-metal guests' own nuclei, the method missed its check against 28 measured couplings: HSE06's median error in a coupling's size was 39%, with 8 within 30%. DD-PBE0's was 39%, r²SCAN's 51% and PBEsol's 48%. Even the 16 d³ and d⁵ ions of V to Fe, which have little orbital moment, were all too small in size in HSE06, by 30 to 57%. The 5 d⁷ and d⁸ ions of Co, Ni and Cu, whose orbital term is left out, were all too large, by 15 to 216%. For nuclei other than transition-metal guests' own, the method passed its check against 73 measured couplings of 45 centres: HSE06's median error in a coupling's size was 7%, with 65 within 30%. DD-PBE0's was 7%, r²SCAN's 10% and PBEsol's 19%. HSE06's median error in 16 measured quadrupole couplings' sizes was 8%, and 58 of 71 centres had the point group of their source's model. Signs weren't checked, and many of the measured values were read from abstracts or from others' tables. Another 8 measured centres have no finished calculation.", "known_error": "In tests in HSE06 on a few centres, the largest coupling of the atom with the most spin changed by up to 7% in a cell twice as large (5 centres, in SiC, AlN, Si₃N₄ and HfO₂), by up to 3% with a higher cutoff and finer grids (9 centres), and by under 1% when relaxed further (10). In the first two of those tests, weaker couplings changed by up to 11% and 6%. All of those were at the Γ point. For five more centres in smaller cells of InGaZnO₄, In₂O₃ and ZnO, three of them at a mean-value point, the higher cutoff and finer grids changed none by over 4%. In narrower gaps the spin reaches further, and the errors are larger: for Se⁺ in Si, in PBEsol, 512 sites on a mesh changed the nearest Si's coupling by about 20%, and a weaker one by over a factor of two. Each PAW file was tested on a few small radicals or free ions, against all-electron X2C in PySCF in the same functional, with the coupling's operator by our own code. Each isotope below has VASP's error in a for the worst test with s-like spin, and for the worst with pure p or d spin, whose a comes from polarisation alone, where there was such a test. Those errors are percentages of the all-electron HSE06 value, and a positive one lies on the side away from zero. With p or d spin, much of r²SCAN's and PBEsol's difference from HSE06 in a is this error in the core's treatment, so b and the atoms' spins compare the functionals more fairly. The field gradients weren't tested in that way. Quadrupole couplings of B, Zn, Ga, Ge and In may be somewhat off. Searching 61 defects again, with three times the random moves, found a lower state at 7 of their 183 stable charges (4%).", "definitions": "Couplings are for H = S·A·I, with the state's whole spin S, and include the sign of the isotope's magnetic moment. The isotropic part a is the contact term. The axial part b is half of the dipolar principal value of largest size, so an axial tensor has a + 2b along its axis and a − b across it. At g = 2, 28.0 MHz splits a line by 1 mT. Vzz is the electric field gradient's principal value of largest size, and η is |Vxx − Vyy|/|Vzz|. In the methods other than HSE06, b and Vzz are from the principal values whose axes lie nearest to HSE06's. An atom's spin is the net spin, in electrons, of all the space that is nearer to it than to any other atom, so a vacancy's is shared among its neighbours. The parts by angular momentum are those within its PAW sphere, which misses much of a diffuse orbital and can take in some of a neighbour's. Places are in Å from the defect's middle. They and the axes are in the Cartesian frame of the primitive cell below. A small v is a vacancy.", "notes": ["Spin lies in the d shell of Y. Except in high-spin d⁵ and octahedral d³, the missing orbital term can change its couplings by up to a factor of three, or even their sign.", "A small a of Zr is rough, and wasn't used in finding the point group. The couplings were calculated with VASP's fine grid doubled. "], "structure_in_HSE06": {"in_words": "One Zr lies on a 6-fold site of Y, with 6 O at 2.14 to 2.29 Å. One Ca lies on a 6-fold site of Y, with 6 O at 2.35 to 2.44 Å. Those two atoms are 3.57 Å apart.", "atoms_as_element_x_y_z_spin": ["Zr 1.16 -0.06 -1.35 0.23", "Ca -1.16 0.06 1.35 0.00", "O 2.66 1.09 -2.37 0.05", "O 2.69 -0.85 -0.07 0.08", "O 0.27 -1.27 -2.88 0.08", "O 0.00 -1.42 -0.15 0.00", "O 0.50 1.37 0.14 0.01", "O -0.10 1.44 -2.54 0.00", "O -2.58 1.15 -0.18 0.00", "O 0.24 -1.05 2.89 0.00", "O -2.28 1.59 2.79 0.00", "O -2.72 -1.37 2.47 0.00"]}, "spin_on_all_atoms_by_element": {"HSE06": {"Ca": 0.0, "O": 0.4, "Y": 0.37, "Zr": 0.23}, "DD-PBE0": {"Ca": 0.0, "O": 0.4, "Y": 0.36, "Zr": 0.23}, "r²SCAN": {"Ca": 0.0, "O": 0.4, "Y": 0.37, "Zr": 0.23}, "PBEsol": {"Ca": 0.0, "O": 0.41, "Y": 0.38, "Zr": 0.2}}, "isotopes": {"⁹¹Zr": {"I": "5/2", "γ/2π_MHz/T": -3.975, "Q_barn": -0.176, "natural_abundance_percent": 11.22, "tests_on_radicals": {"with pure d spin": {"all_electron_a_in_HSE06_MHz": 241, "VASP's_error_percent": {"HSE06": 16, "r²SCAN": 58}}, "with s-like spin": {"all_electron_a_in_HSE06_MHz": -255, "VASP's_error_percent": {"HSE06": -12, "r²SCAN": -9, "PBEsol": -10}}, "VASP's_error_in_b_in_HSE06_percent": 0}}, "⁴³Ca": {"I": "7/2", "γ/2π_MHz/T": -2.869, "Q_barn": -0.0408, "natural_abundance_percent": 0.135, "tests_on_radicals": {"with s-like spin": {"all_electron_a_in_HSE06_MHz": -299, "VASP's_error_percent": {"HSE06": 2, "r²SCAN": 3, "PBEsol": 3}}, "VASP's_error_in_b_in_HSE06_percent": -3}}, "¹⁷O": {"I": "5/2", "γ/2π_MHz/T": -5.774, "Q_barn": -0.0256, "natural_abundance_percent": 0.038, "tests_on_radicals": {"with s-like spin": {"all_electron_a_in_HSE06_MHz": -275, "VASP's_error_percent": {"HSE06": 3, "r²SCAN": 15, "PBEsol": 6}}, "with pure p spin": {"all_electron_a_in_HSE06_MHz": -58.8, "VASP's_error_percent": {"HSE06": 5, "r²SCAN": 69, "PBEsol": 19}}, "VASP's_error_in_b_in_HSE06_percent": 2}}, "⁸⁹Y": {"I": "1/2", "γ/2π_MHz/T": -2.095, "natural_abundance_percent": 100.0, "tests_on_radicals": {"with pure d spin": "none", "with s-like spin": {"all_electron_a_in_HSE06_MHz": -782, "VASP's_error_percent": {"HSE06": 3, "r²SCAN": 4, "PBEsol": 3}}, "VASP's_error_in_b_in_HSE06_percent": 8}}}, "about_the_shells": "No symmetry was imposed on the runs. The approximate point group has those of the crystal's operations that keep the nearby atoms within 0.07 Å (0.2 Å in a flexible network, if its bonds match), and the main spins and their couplings within 15%, in HSE06 or on a mesh if one was run. Spins and tensors are averaged over it, since the supercell and its k-point often have less symmetry than the defect. Where they split like nuclei by more than that, the group found is too low. A shell is the nuclei of one element that lie about as far from the defect's middle and whose principal values match within about 5% of the largest, by symmetry or by chance. Its values are their mean, and its place, neighbours and axis are those of one of them. Only the defect's own atoms, those with the most spin and the most strongly coupled are given, and none that lies nearly as close to the defect's image in the next cell. The values are for one frozen structure, whose spin can be gathered on fewer atoms than ESR finds. A real centre that hops or tunnels between like distortions shows their average, and one on another of the host's sites may differ.", "approximate_point_group": "C1", "shells": [{"nucleus": "⁹¹Zr", "count": 1, "role": "the defect's own and the one with the most spin in HSE06", "place_Å": "1.16 -0.06 -1.35", "neighbours": "6 O at 2.14 to 2.29 Å", "spin_on_each_atom": {"HSE06": 0.232, "DD-PBE0": 0.232, "r²SCAN": 0.228, "PBEsol": 0.203}, "spin_in_its_sphere_in_HSE06": {"s": 0.018, "p": 0.004, "d": 0.111, "f": 0.001}, "isotropic_a_MHz": {"HSE06": -17.4, "r²SCAN": -18.6, "PBEsol": -23.1}, "axial_b_MHz": {"HSE06": -9.61, "DD-PBE0": -9.65, "r²SCAN": -8.99, "PBEsol": -8.8}, "principal_values_in_HSE06_MHz": [-36.7, -12.3, -3.36], "axis_of_b_in_HSE06": "-0.46 0.73 0.51", "quadrupole_coupling_eQVzz/h_MHz": {"HSE06": -24.7, "DD-PBE0": -24.7, "r²SCAN": -24.7, "PBEsol": -25.8}, "η_in_HSE06": 0.7}, {"nucleus": "⁴³Ca", "count": 1, "role": "the defect's own", "place_Å": "-1.16 0.06 1.35", "from_the_nearest_atom_with_the_most_spin_Å": 3.57, "neighbours": "6 O at 2.35 to 2.44 Å", "spin_on_each_atom": {"HSE06": 0.001, "DD-PBE0": 0.001, "r²SCAN": 0.001, "PBEsol": 0.001}, "isotropic_a_MHz": {"HSE06": -0.43, "DD-PBE0": -0.42, "r²SCAN": -0.51, "PBEsol": -1.2}, "axial_b_MHz": {"HSE06": -0.04, "DD-PBE0": -0.04, "r²SCAN": -0.04, "PBEsol": -0.04}, "principal_values_in_HSE06_MHz": [-0.52, -0.4, -0.39], "quadrupole_coupling_eQVzz/h_MHz": {"HSE06": -4.17, "DD-PBE0": -4.16, "r²SCAN": -4.13, "PBEsol": -3.92}, "η_in_HSE06": 0.11}, {"nucleus": "¹⁷O", "count": 1, "place_Å": "2.69 -0.85 -0.07", "from_the_nearest_atom_with_the_most_spin_Å": 2.15, "neighbours": "1 Zr at 2.15 Å and 3 Y at 2.24 to 2.34 Å", "spin_on_each_atom": {"HSE06": 0.08, "DD-PBE0": 0.081, "r²SCAN": 0.078, "PBEsol": 0.071}, "spin_in_its_sphere_in_HSE06": {"s": 0.002, "p": 0.019}, "isotropic_a_MHz": {"HSE06": -13.3, "DD-PBE0": -13.8, "r²SCAN": -16.7, "PBEsol": -10.8}, "core's_part_of_a_in_HSE06_MHz": 3.26, "axial_b_MHz": {"HSE06": -5.1, "DD-PBE0": -5.22, "r²SCAN": -5.41, "PBEsol": -4.25}, "principal_values_in_HSE06_MHz": [-23.5, -8.26, -8.15], "axis_of_b_in_HSE06": "0.02 0.45 0.89", "quadrupole_coupling_eQVzz/h_MHz": {"HSE06": -0.99, "DD-PBE0": -1.0, "r²SCAN": -0.98, "PBEsol": -0.92}, "η_in_HSE06": 0.21}, {"nucleus": "⁸⁹Y", "count": 1, "place_Å": "4.05 -0.04 -3.86", "from_the_nearest_atom_with_the_most_spin_Å": 3.82, "neighbours": "6 O at 2.27 to 2.33 Å", "spin_on_each_atom": {"HSE06": 0.101, "DD-PBE0": 0.1, "r²SCAN": 0.102, "PBEsol": 0.104}, "spin_in_its_sphere_in_HSE06": {"s": 0.005, "p": 0.01, "d": 0.054, "f": 0.002}, "isotropic_a_MHz": {"HSE06": -18.1, "DD-PBE0": -18.1, "r²SCAN": -16.1, "PBEsol": -24.1}, "axial_b_MHz": {"HSE06": -1.16, "DD-PBE0": -1.2, "r²SCAN": -1.13, "PBEsol": -1.11}, "principal_values_in_HSE06_MHz": [-20.5, -17.1, -16.9], "axis_of_b_in_HSE06": "0.55 0.64 -0.54"}, {"nucleus": "¹⁷O", "count": 1, "place_Å": "0.27 -1.27 -2.88", "from_the_nearest_atom_with_the_most_spin_Å": 2.15, "neighbours": "1 Zr at 2.15 Å and 3 Y at 2.25 to 2.32 Å", "spin_on_each_atom": {"HSE06": 0.078, "DD-PBE0": 0.079, "r²SCAN": 0.076, "PBEsol": 0.069}, "spin_in_its_sphere_in_HSE06": {"s": 0.001, "p": 0.014}, "isotropic_a_MHz": {"HSE06": -10.8, "DD-PBE0": -11.2, "r²SCAN": -13.8, "PBEsol": -8.61}, "core's_part_of_a_in_HSE06_MHz": 2.53, "axial_b_MHz": {"HSE06": -4.52, "DD-PBE0": -4.64, "r²SCAN": -4.78, "PBEsol": -3.75}, "principal_values_in_HSE06_MHz": [-19.8, -6.43, -6.03], "axis_of_b_in_HSE06": "0.90 -0.42 0.11", "quadrupole_coupling_eQVzz/h_MHz": {"HSE06": -1.36, "DD-PBE0": -1.37, "r²SCAN": -1.37, "PBEsol": -1.23}, "η_in_HSE06": 0.69}, {"nucleus": "⁸⁹Y", "count": 1, "place_Å": "4.03 -2.52 -0.99", "from_the_nearest_atom_with_the_most_spin_Å": 3.8, "neighbours": "6 O at 2.24 to 2.39 Å", "spin_on_each_atom": {"HSE06": 0.124, "DD-PBE0": 0.124, "r²SCAN": 0.121, "PBEsol": 0.117}, "spin_in_its_sphere_in_HSE06": {"s": 0.004, "p": 0.017, "d": 0.061, "f": 0.004}, "isotropic_a_MHz": {"DD-PBE0": -14.8, "r²SCAN": -12.4, "PBEsol": -17.0}, "axial_b_MHz": {"HSE06": -2.34, "DD-PBE0": -2.38, "r²SCAN": -2.51, "PBEsol": -2.16}, "principal_values_in_HSE06_MHz": [-19.3, -12.9, -11.6], "axis_of_b_in_HSE06": "0.69 -0.45 0.56"}, {"nucleus": "¹⁷O", "count": 1, "place_Å": "0.50 1.37 0.14", "from_the_nearest_atom_with_the_most_spin_Å": 2.17, "neighbours": "1 Zr at 2.17 Å, 2 Y at 2.26 to 2.35 Å and 1 Ca at 2.44 Å", "spin_on_each_atom": {"HSE06": 0.014, "DD-PBE0": 0.014, "r²SCAN": 0.015, "PBEsol": 0.015}, "spin_in_its_sphere_in_HSE06": {"s": 0.002, "p": 0.007}, "isotropic_a_MHz": {"HSE06": -14.3, "DD-PBE0": -14.2, "r²SCAN": -15.5, "PBEsol": -15.3}, "core's_part_of_a_in_HSE06_MHz": 1.0, "axial_b_MHz": {"HSE06": -1.78, "DD-PBE0": -1.79, "r²SCAN": -1.92, "PBEsol": -1.75}, "principal_values_in_HSE06_MHz": [-17.9, -12.6, -12.5], "axis_of_b_in_HSE06": "0.18 0.62 0.77", "quadrupole_coupling_eQVzz/h_MHz": {"HSE06": -1.42, "DD-PBE0": -1.42, "r²SCAN": -1.44, "PBEsol": -1.32}, "η_in_HSE06": 0.58}, {"nucleus": "⁸⁹Y", "count": 1, "place_Å": "1.54 -2.90 -3.86", "from_the_nearest_atom_with_the_most_spin_Å": 3.81, "neighbours": "6 O at 2.24 to 2.37 Å", "spin_on_each_atom": {"HSE06": 0.112, "DD-PBE0": 0.112, "r²SCAN": 0.11, "PBEsol": 0.107}, "spin_in_its_sphere_in_HSE06": {"s": 0.003, "p": 0.016, "d": 0.056, "f": 0.004}, "isotropic_a_MHz": {"HSE06": -12.1, "DD-PBE0": -12.3, "r²SCAN": -9.85, "PBEsol": -14.8}, "axial_b_MHz": {"HSE06": -2.31, "DD-PBE0": -2.35, "r²SCAN": -2.45, "PBEsol": -2.15}, "principal_values_in_HSE06_MHz": [-16.8, -10.4, -9.26], "axis_of_b_in_HSE06": "0.59 0.42 0.69"}], "agreement_between_methods": {"about": "Each is against HSE06. The overlap is 1 − Σ|s − s′|/Σ(|s| + |s′|) over all atoms, and is 1 where their spins are the same. The counts and the mean are over the shells above that have a principal value of 5 MHz or more in HSE06, and the mean is of the changes' sizes, in the principal value whose axis lies nearest to that of HSE06's largest. DD-PBE0 has nearly HSE06's share of exact exchange in this host, so their agreement is little test.", "DD-PBE0": {"overlap_of_the_atoms'_spins": 1.0, "shells_with_the_same_sign_of_a": "7 of 7", "same_strongest_shell": true, "mean_change_in_the_largest_principal_value_percent": 3}, "r²SCAN": {"overlap_of_the_atoms'_spins": 0.98, "shells_with_the_same_sign_of_a": "7 of 7", "same_strongest_shell": true, "mean_change_in_the_largest_principal_value_percent": 11}, "PBEsol": {"overlap_of_the_atoms'_spins": 0.93, "shells_with_the_same_sign_of_a": "7 of 7", "same_strongest_shell": true, "mean_change_in_the_largest_principal_value_percent": 15}}, "host_crystal": {"space_group": "Ia-3", "primitive_cell_Å": ["5.3045 5.3045 5.3045", "5.3045 -5.3045 -5.3045", "-5.3045 5.3045 -5.3045"], "supercell_matrix": [[-1, 1, 0], [0, -1, 1], [1, 2, 1]], "nearest_image_Å": 15}, "run_times": ["a rough start in PBEsol or PBEsol+U, an HSE06 relaxation, and the couplings in HSE06 and then in the three other methods, in VASP (160 atoms): 5,793 s on 32 vCPUs (AMD EPYC)."]}